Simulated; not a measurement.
{"material": "amorphous AlTaO₄ on Ge₇Sn", "family": "amorphous insulators on silicon, germanium and other cubic channels", "design": {"channel": "Ge7Sn", "host": "Al", "guest": "Ta", "share": 0.5, "nitrogen": 0}, "what": "one cell of amorphous AlTaO₄", "formula": "Al18Ta18O72", "method": "Quenched from the melt with the learned potential PET-MAD, which also gave the vibrations, and relaxed with its cell in r²SCAN (our DFT code). The gap with vibrations is from one snapshot, so its difference from the gap at rest is noisy. A gap is at Γ. It passes over one filled level for every 20 anions, and up to as many empty ones that are spread over fewer than ten atoms. The optical permittivity is from r²SCAN in VASP.", "check_against_measurements": {"summary": "This method failed its check, against internal photoemission from one group on 12 channels and photoemission from seven groups on silicon. Between channels, a change in the insulator's conduction edge over the channel's valence edge was 0.68 eV off (root mean square), where 0.5 was allowed and predicting no change gives 0.70. A change of insulator was 0.69 eV off for electrons, against 0.64, and 0.87 for holes, against 0.92. Without silica, both were about twice as far off as predicting no change. Against internal photoemission, the conduction edges of insulators other than silica lay 0.5 eV too low on silicon, on average, and 0.5 eV too high on germanium. Barriers for holes were 0.7 eV too high on average, and Al₂O₃'s and HfO₂'s on silicon 0.9 to 2.3 eV too high. Nine of the alloy channels weren't compared, SiGe among them. The channel's gap, which the barrier for electrons subtracts, is unchecked, as are the density, the permittivity and the bonds.", "properties": {}}, "caveats": ["By our own rule, a cell is partly crystallised if its cations' strongest Bragg peak is over half a perfect crystal's. Glassy ones have 0.15 to 0.4 of it, and some lie between.", "The hybrid's gaps of these glasses can miss those of real films by about 2 eV either way. Silica's is 9.9 eV against a measured 8.9 (Afanas'ev and Stesmans, 2000)."], "quench_ps": 14.4, "partly_crystallised": false, "density_g_cm3": 5.226, "optical_permittivity_zz": 3.101, "gap_ev": {"r2scan": 4.295, "hse06": 5.447, "dielectric_dependent_pbe0": 6.933, "dielectric_dependent_pbe0_with_vibrations": 6.349}, "cations": {"Al": {"anions_around": 4.444, "median_bond_angstrom": 1.798}, "Ta": {"anions_around": 5.167, "median_bond_angstrom": 1.933}}, "largest_force_left_ev_angstrom": 0.044, "structure_from_learned_potential": {"lattice_angstrom": [[11.586, 0.0, 0.0], [0.0, 11.586, 0.0], [0.0, 0.0, 11.586]], "sites_fractional": [["O", 0.9453, 0.9155, 0.2274], ["O", 0.6044, 0.3097, 0.3195], ["O", 0.2028, 0.8766, 0.2662], ["O", 0.1203, 0.319, 0.0018], ["O", 0.0756, 0.1131, 0.3006], ["O", 0.4353, 0.4558, 0.814], ["Ta", 0.2862, 0.3341, 0.3846], ["Ta", 0.1477, 0.2269, 0.1252], ["Ta", 0.2748, 0.617, 0.5311], ["O", 0.1117, 0.0654, 0.0826], ["Ta", 0.1007, 0.6347, 0.7733], ["O", 0.5982, 0.8389, 0.9622], ["O", 0.3066, 0.1981, 0.1076], ["Ta", 0.8109, 0.5421, 0.5122], ["Ta", 0.9403, 0.3182, 0.6472], ["O", 0.6265, 0.1638, 0.5037], ["Al", 0.6971, 0.6315, 0.2526], ["O", 0.2944, 0.2745, 0.7121], ["O", 0.9944, 0.7364, 0.7008], ["O", 0.0456, 0.1758, 0.6398], ["Al", 0.6531, 0.2878, 0.5932], ["Al", 0.051, 0.4886, 0.4249], ["Al", 0.6, 0.8757, 0.2815], ["O", 0.0508, 0.5429, 0.8922], ["O", 0.7965, 0.2497, 0.6455], ["O", 0.1956, 0.3214, 0.2574], ["Al", 0.4319, 0.5811, 0.2974], ["O", 0.3495, 0.8459, 0.0502], ["O", 0.9059, 0.1224, 0.4667], ["O", 0.3921, 0.8734, 0.7882], ["Al", 0.5657, 0.427, 0.4122], ["O", 0.7256, 0.8139, 0.7515], ["O", 0.3951, 0.1995, 0.3578], ["O", 0.2035, 0.4854, 0.4318], ["Ta", 0.7803, 0.9599, 0.7902], ["O", 0.797, 0.6616, 0.9608], ["Al", 0.843, 0.817, 0.2915], ["O", 0.9869, 0.3387, 0.7995], ["O", 0.4562, 0.0522, 0.9714], ["Al", 0.3809, 0.7185, 0.7775], ["O", 0.8158, 0.9099, 0.9499], ["O", 0.154, 0.7307, 0.4826], ["O", 0.9965, 0.3638, 0.4931], ["Ta", 0.8864, 0.4348, 0.2125], ["Ta", 0.6464, 0.2258, 0.8895], ["Al", 0.9369, 0.0488, 0.6031], ["Al", 0.332, 0.8268, 0.334], ["O", 0.3916, 0.5912, 0.1589], ["O", 0.7217, 0.15, 0.0125], ["O", 0.9242, 0.0158, 0.7565], ["Ta", 0.0131, 0.7811, 0.5381], ["O", 0.6923, 0.419, 0.5095], ["Al", 0.669, 0.6822, 0.7127], ["Ta", 0.3704, 0.9233, 0.6139], ["O", 0.6139, 0.7, 0.1313], ["O", 0.9058, 0.8033, 0.4244], ["O", 0.5175, 0.6648, 0.7232], ["O", 0.6116, 0.9988, 0.3773], ["O", 0.7398, 0.3578, 0.8955], ["O", 0.1557, 0.5573, 0.6463], ["O", 0.8714, 0.4716, 0.6477], ["O", 0.9017, 0.4363, 0.0345], ["Ta", 0.5493, 0.1661, 0.3473], ["Al", 0.1999, 0.1782, 0.6334], ["O", 0.796, 0.1155, 0.2464], ["O", 0.0166, 0.4991, 0.2746], ["O", 0.4125, 0.44, 0.3592], ["O", 0.9838, 0.2804, 0.1869], ["O", 0.5526, 0.1243, 0.1809], ["O", 0.2773, 0.048, 0.6478], ["O", 0.8067, 0.5511, 0.3407], ["Al", 0.4889, 0.6395, 0.0622], ["Ta", 0.743, 0.5071, 0.9723], ["O", 0.4599, 0.8413, 0.2655], ["O", 0.829, 0.7296, 0.1693], ["O", 0.2249, 0.2493, 0.5013], ["O", 0.3328, 0.9082, 0.4618], ["O", 0.2333, 0.7013, 0.8226], ["O", 0.5717, 0.283, 0.7297], ["O", 0.4418, 0.6747, 0.9194], ["Ta", 0.913, 0.1887, 0.3236], ["O", 0.6903, 0.9253, 0.1599], ["O", 0.5795, 0.5646, 0.3362], ["Al", 0.6986, 0.0752, 0.1374], ["O", 0.7793, 0.99, 0.604], ["Ta", 0.74, 0.7954, 0.0408], ["O", 0.6707, 0.0801, 0.8053], ["O", 0.6831, 0.5606, 0.8091], ["O", 0.3702, 0.5054, 0.5983], ["O", 0.9712, 0.5995, 0.4931], ["O", 0.5245, 0.9619, 0.5996], ["Ta", 0.4216, 0.3655, 0.6851], ["Al", 0.4471, 0.1675, 0.0658], ["Ta", 0.0895, 0.9762, 0.2171], ["Al", 0.0138, 0.402, 0.9323], ["O", 0.7275, 0.6584, 0.5748], ["Al", 0.532, 0.5653, 0.8479], ["O", 0.3331, 0.7457, 0.625], ["O", 0.0345, 0.9365, 0.5629], ["O", 0.3491, 0.6747, 0.3887], ["O", 0.5021, 0.3434, 0.5364], ["O", 0.6995, 0.775, 0.3338], ["O", 0.7421, 0.5073, 0.1462], ["Al", 0.6506, 0.0133, 0.5299], ["O", 0.5193, 0.2659, 0.9757], ["Ta", 0.4461, 0.8959, 0.9462], ["O", 0.8331, 0.3314, 0.3282], ["O", 0.5789, 0.5232, 0.9945]]}, "structure_after_r2scan": {"lattice_angstrom": [[11.412, 0.296, -0.061], [0.296, 11.689, 0.391], [-0.061, 0.391, 11.68]], "sites_fractional": [["O", 0.9467, 0.9104, 0.1834], ["O", 0.6063, 0.3103, 0.3172], ["O", 0.2068, 0.8689, 0.2543], ["O", 0.1319, 0.3385, 0.0032], ["O", 0.059, 0.0755, 0.3158], ["O", 0.4366, 0.4463, 0.8145], ["Ta", 0.2877, 0.3431, 0.3905], ["Ta", 0.1612, 0.2431, 0.1286], ["Ta", 0.2725, 0.6234, 0.5356], ["O", 0.1264, 0.0887, 0.0932], ["Ta", 0.0903, 0.6467, 0.7705], ["O", 0.5992, 0.8715, 0.957], ["O", 0.3236, 0.2179, 0.1174], ["Ta", 0.8018, 0.5416, 0.5144], ["Ta", 0.9405, 0.3183, 0.6563], ["O", 0.6315, 0.1581, 0.5023], ["Al", 0.6969, 0.6274, 0.2485], ["O", 0.3, 0.2705, 0.7109], ["O", 0.978, 0.7427, 0.6856], ["O", 0.0495, 0.1748, 0.6488], ["Al", 0.6556, 0.2788, 0.5911], ["Al", 0.0455, 0.5028, 0.4296], ["Al", 0.6032, 0.8744, 0.2912], ["O", 0.0316, 0.5488, 0.8817], ["O", 0.7998, 0.2441, 0.6585], ["O", 0.2017, 0.3291, 0.2624], ["Al", 0.4278, 0.5874, 0.3003], ["O", 0.3753, 0.8336, 0.0442], ["O", 0.9048, 0.1364, 0.4799], ["O", 0.39, 0.8744, 0.7859], ["Al", 0.5676, 0.4234, 0.4088], ["O", 0.7142, 0.8054, 0.7499], ["O", 0.403, 0.2064, 0.3642], ["O", 0.2015, 0.4948, 0.44], ["Ta", 0.7825, 0.9441, 0.7844], ["O", 0.7856, 0.653, 0.9575], ["Al", 0.8345, 0.8288, 0.263], ["O", 0.9936, 0.3374, 0.8044], ["O", 0.4206, 0.0644, 0.9727], ["Al", 0.3723, 0.7211, 0.7864], ["O", 0.8246, 0.8863, 0.9414], ["O", 0.1439, 0.7351, 0.4742], ["O", 0.9918, 0.3826, 0.5082], ["Ta", 0.8916, 0.4357, 0.2181], ["Ta", 0.6688, 0.2157, 0.8844], ["Al", 0.9434, 0.0502, 0.6108], ["Al", 0.3352, 0.8297, 0.3343], ["O", 0.3756, 0.6155, 0.1674], ["O", 0.7414, 0.129, 0.0106], ["O", 0.9273, 0.005, 0.7589], ["Ta", 0.9994, 0.7923, 0.5212], ["O", 0.695, 0.4114, 0.5071], ["Al", 0.6582, 0.677, 0.7141], ["Ta", 0.3687, 0.9205, 0.6057], ["O", 0.6048, 0.7029, 0.1181], ["O", 0.9052, 0.8379, 0.3954], ["O", 0.5066, 0.6611, 0.7314], ["O", 0.6149, 0.9923, 0.3819], ["O", 0.7555, 0.3458, 0.8976], ["O", 0.1567, 0.5683, 0.6541], ["O", 0.8582, 0.4708, 0.6547], ["O", 0.905, 0.4278, 0.0399], ["Ta", 0.5574, 0.1667, 0.3428], ["Al", 0.2046, 0.1814, 0.636], ["O", 0.7903, 0.1122, 0.2584], ["O", 0.0193, 0.5003, 0.2795], ["O", 0.4123, 0.4453, 0.3586], ["O", 0.9978, 0.2743, 0.2008], ["O", 0.5605, 0.1229, 0.1775], ["O", 0.2779, 0.0465, 0.6419], ["O", 0.8072, 0.5409, 0.3426], ["Al", 0.4516, 0.6942, 0.0711], ["Ta", 0.7404, 0.4933, 0.9719], ["O", 0.4629, 0.8473, 0.2638], ["O", 0.8309, 0.7205, 0.1637], ["O", 0.2206, 0.253, 0.5016], ["O", 0.3323, 0.9127, 0.4538], ["O", 0.2203, 0.7111, 0.8255], ["O", 0.5803, 0.2769, 0.7293], ["O", 0.4377, 0.6634, 0.925], ["Ta", 0.9134, 0.1784, 0.328], ["O", 0.7072, 0.9188, 0.1745], ["O", 0.579, 0.5631, 0.3319], ["Al", 0.7095, 0.0683, 0.1424], ["O", 0.7851, 0.9793, 0.6042], ["Ta", 0.7396, 0.7801, 0.0334], ["O", 0.6755, 0.0689, 0.806], ["O", 0.6796, 0.5534, 0.8144], ["O", 0.3742, 0.5067, 0.5988], ["O", 0.9562, 0.6133, 0.4912], ["O", 0.5252, 0.9538, 0.5981], ["Ta", 0.4263, 0.3622, 0.6886], ["Al", 0.4549, 0.1713, 0.0623], ["Ta", 0.0874, 0.9723, 0.2059], ["Al", 0.0112, 0.4072, 0.9299], ["O", 0.7065, 0.6525, 0.5735], ["Al", 0.5252, 0.5529, 0.8614], ["O", 0.3229, 0.7501, 0.6272], ["O", 0.0343, 0.9367, 0.5592], ["O", 0.354, 0.6804, 0.3964], ["O", 0.5023, 0.3414, 0.5376], ["O", 0.703, 0.7604, 0.3283], ["O", 0.7473, 0.5107, 0.148], ["Al", 0.6524, 0.0057, 0.5309], ["O", 0.5365, 0.2513, 0.9636], ["Ta", 0.4454, 0.9174, 0.933], ["O", 0.8366, 0.3258, 0.3269], ["O", 0.5839, 0.4886, 0.9991]]}, "run_times": ["r²SCAN and HSE06 on the channel's crystal in our DFT code (8 atoms): 55 s on 16 vCPUs (Intel Xeon).", "melt, quench and vibrations of the glass with PET-MAD, 6 runs (108 atoms): 1,697 to 1,790 s each on 4 vCPUs (AMD EPYC).", "r²SCAN relaxation of the glass in our DFT code, 6 runs (108 atoms): 125 to 575 s each on 16 vCPUs (AMD EPYC).", "levels of the glass in our DFT code, once with HSE06 and twice with dielectric-dependent PBE0, 6 runs (108 atoms): 189 to 618 s each on 16 vCPUs (AMD EPYC, Intel Xeon).", "melt and quench of the insulator on the channel with PET-MAD, 10 runs (242 atoms): 576 to 2,138 s each on 16 vCPUs (AMD EPYC, Intel Xeon).", "r²SCAN relaxation of the stack in our DFT code, 10 runs (242 atoms): 226 to 485 s each on 16 vCPUs (AMD EPYC, Intel Xeon)."]}